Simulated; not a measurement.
{"formula": "Cu2Cr3NbS8", "space_group": "C2", "property": "electric field gradients and quadrupole couplings", "method": {"name": "r²SCAN", "program": "dft", "known_error": "In our tests on 74 crystals, none a known magnet or with a U, 83 quadrupole couplings lay typically 10% from the measured ones, but small ones can be far off, and in four salts with nearly degenerate d orbitals Fe's Mössbauer splittings were mostly 1.6 to 3 times too large."}, "notes": ["The gradients are for atoms at rest. Vzz is the tensor's principal value of largest size. A coupling is the size of eQVzz/h, for the isotope's tabulated quadrupole moment Q (Stone, IAEA, INDC(NDS)-0833, 2021). A site's number counts its element's sites in the structure's order.", "The gradients are those of the magnetic state, whose order, uneven filling of the orbitals or slight distortion can give a site a gradient or an asymmetry that the structure's symmetry forbids. Where it makes a site's atoms differ, the largest is given. An NQR line leaves out the hyperfine field of that order, which would split it.", "The remaining notes are on the crystal's structure and ground state.", "r²SCAN can give a metal moments that are too large, or that the real one lacks, and can choose the wrong order."], "caution": "The crystal's structure or ground state is in some doubt; see the notes after the results.", "structure": {"cell": {"a": 11.997, "b": 7.093, "c": 6.973, "beta": 124.09}, "sites": [["Cu", "4c", 0.1265, 0, 0.8746], ["Cr", "2a", 0, 0.4903, 0], ["Cr", "4c", 0.2497, 0.7416, 0.5016], ["Nb", "2b", 0, 0.5104, 0.5], ["S", "4c", 0.004, 0.7371, 0.2479], ["S", "4c", 0.0089, 0.2551, 0.2563], ["S", "4c", 0.241, 0.4936, 0.259], ["S", "4c", 0.2469, 0.4896, 0.7336]], "relaxed_in": "r²SCAN", "starting_structure": "a calculated one from the Materials Project"}, "values": {"sites": {"Cu": {"Vzz_1e21_V_per_m2": -2.53, "asymmetry": 0.68, "Vzz_axis": "towards a neighbouring S", "isotope": "63Cu", "quadrupole_coupling_size_MHz": 13.4, "highest_NQR_line_MHz": 7.21}, "Cr1": {"Vzz_1e21_V_per_m2": 2.26, "asymmetry": 0.69, "isotope": "53Cr", "quadrupole_coupling_size_MHz": 8.2, "highest_NQR_line_MHz": 4.41}, "Cr2": {"Vzz_1e21_V_per_m2": 2.21, "asymmetry": 0.7, "isotope": "53Cr", "quadrupole_coupling_size_MHz": 8.02, "highest_NQR_line_MHz": 4.33}, "Nb": {"Vzz_1e21_V_per_m2": 1.1, "asymmetry": 0.54, "isotope": "93Nb", "quadrupole_coupling_size_MHz": 8.54, "highest_NQR_line_MHz": 1.39}, "S1": {"Vzz_1e21_V_per_m2": -4.15, "asymmetry": 0.18, "isotope": "33S", "quadrupole_coupling_size_MHz": 6.97, "highest_NQR_line_MHz": 3.5}, "S2": {"Vzz_1e21_V_per_m2": -2.28, "asymmetry": 0.09, "isotope": "33S", "quadrupole_coupling_size_MHz": 3.82, "highest_NQR_line_MHz": 1.91}, "S3": {"Vzz_1e21_V_per_m2": 0.95, "asymmetry": 0.44, "isotope": "33S", "quadrupole_coupling_size_MHz": 1.59, "highest_NQR_line_MHz": 0.819}, "S4": {"Vzz_1e21_V_per_m2": -2.93, "asymmetry": 0.27, "isotope": "33S", "quadrupole_coupling_size_MHz": 4.91, "highest_NQR_line_MHz": 2.48}}}, "ground_state": {"method": "r²SCAN", "program": "dft", "energy_above_hull_meV_per_atom": 0, "magnetic_order": "antiferromagnetic"}, "notes_on_the_results": {"notes": ["By Löwdin's projections, Cu's d orbitals hold 9.72 electrons, and dxy + dx²−y² − (dxz + dyz)/2 − dz² is −0.02, with z along the axis of Vzz. These counts move charge from anions to cations, so they compare only between sites with like neighbours, and to about 0.03 electron. A positive imbalance makes Vzz more positive, but uneven p orbitals, which aren't counted, often outweigh it.", "At Cr1, Cr2, Nb, S1, S2, S3 and S4, a coarser mesh of k-points may change the gradient by up to a quarter, or by 0.04 × 10²¹ V/m² where it is small.", "The remaining notes are on the crystal's structure and ground state.", "The ground state's bands, in r²SCAN, touch or overlap only slightly, and that functional can close a real gap."]}, "run_times": {"this_property": ["r²SCAN single point with electric field gradients, 2 runs (28 atoms, spin-polarised): 69 s (108 k-points) and 2.7 min (240 k-points) on 16 vCPUs (AMD EPYC).", "r²SCAN single point (28 atoms, 192 k-points, spin-polarised): 2.7 min on 16 vCPUs (AMD EPYC).", "Together these used 1.8 vCPU-hours."]}}